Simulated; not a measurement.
{"series": "As on Nb's site in different crystals", "what_changes": "the host, in order of its band gap", "about": "These values are gathered from the members' own records, and the series may have further members that aren't given here. A pair of members is compared in the methods that have both. The methods disagree on it if two put it in opposite orders, each by more than any stated margin, and it's otherwise too close to tell if one is within that margin. Signs are counted likewise. A percentage is null where the mean size is within the margin. Agreement between methods doesn't show that they're right.", "quantities": [{"quantity": "the donor level, at which it stops being positive, in eV below the conduction-band bottom", "methods_and_checks": ["Each member is one guest atom in a supercell at one k-point, corrected for the cell's size, and usually by a larger cell in r²SCAN, which in narrow gaps has four. With VASP its structures were searched for in PBEsol and relaxed in r²SCAN, with rVV10 where that is named. The hybrids HSE06 and DD-RSH-CAM, in our DFT code, start mainly from those and from each other's, and r²SCAN's levels are set against HSE06's band edges, so the three aren't independent. Spin–orbit coupling is left out. Where an element has several sites, members may be on different ones. A value that isn't settled is left out, and the members' own records have further doubts. On 104 measured levels r²SCAN was 14% of the gap off on average, which passed our mark. It missed on 3d metals on a site and in Ge. On 105 measured levels HSE06 was 13% of the gap off on average, which passed our mark. It missed on 3d metals on a site, on interstitials and in Ge. On 98 measured levels DD-RSH-CAM was 16% of the gap off on average, which passed our mark. It missed on 3d metals on a site, on interstitials, in Ge, on single acceptors, on interstitial hydrogen and on 3d metals. The tests of the method as it's run here weren't blind: the calculation, and our rules for which values count, were refined after results on those cases had been seen, though nothing was fitted to them. In earlier blind tests against measurement, all three passed our mark on hydrogen and missed it on single donors, and r²SCAN passed it on 3d metals and missed it on single acceptors. A level in the gap is never negative, so the tally of signs says nothing here."], "members": [{"member": "Nb2O5 (C2/c)", "note": "It is (+4/0) in r²SCAN. It is (+2/0) in HSE06 and DD-RSH-CAM.", "r²SCAN": 3.06, "HSE06": 2.79, "DD-RSH-CAM": 2.73}, {"member": "LiNbO3 (R3c)", "note": "It is (+4/0) in r²SCAN. It is (+2/0) in HSE06 and DD-RSH-CAM.", "r²SCAN": 3.89, "HSE06": 3.7, "DD-RSH-CAM": 3.87}], "agreement": {"margin": 0.05, "all methods": {"on_each_member's_sign": {"agree": 2, "disagree": 0}, "on_each_pair's_order": {"agree": 1, "disagree": 0}}, "HSE06 against r²SCAN": {"on_each_member's_sign": {"agree": 2, "disagree": 0}, "on_each_pair's_order": {"agree": 1, "disagree": 0}, "mean_difference": -0.23, "mean_absolute_difference_as_percent_of_the_mean_size": 6.6, "mean_absolute_difference_in_changes_between_members_as_percent_of_their_mean_size": 9.6}, "DD-RSH-CAM against r²SCAN": {"on_each_member's_sign": {"agree": 2, "disagree": 0}, "on_each_pair's_order": {"agree": 1, "disagree": 0}, "mean_difference": -0.175, "mean_absolute_difference_as_percent_of_the_mean_size": 5.0, "mean_absolute_difference_in_changes_between_members_as_percent_of_their_mean_size": 37.3}}}, {"quantity": "the acceptor level, at which it turns negative, in eV above the valence-band top", "methods_and_checks": ["Each member is one guest atom in a supercell at one k-point, corrected for the cell's size, and usually by a larger cell in r²SCAN, which in narrow gaps has four. With VASP its structures were searched for in PBEsol and relaxed in r²SCAN, with rVV10 where that is named. The hybrids HSE06 and DD-RSH-CAM, in our DFT code, start mainly from those and from each other's, and r²SCAN's levels are set against HSE06's band edges, so the three aren't independent. Spin–orbit coupling is left out. Where an element has several sites, members may be on different ones. A value that isn't settled is left out, and the members' own records have further doubts. On 104 measured levels r²SCAN was 14% of the gap off on average, which passed our mark. It missed on 3d metals on a site and in Ge. On 105 measured levels HSE06 was 13% of the gap off on average, which passed our mark. It missed on 3d metals on a site, on interstitials and in Ge. On 98 measured levels DD-RSH-CAM was 16% of the gap off on average, which passed our mark. It missed on 3d metals on a site, on interstitials, in Ge, on single acceptors, on interstitial hydrogen and on 3d metals. The tests of the method as it's run here weren't blind: the calculation, and our rules for which values count, were refined after results on those cases had been seen, though nothing was fitted to them. In earlier blind tests against measurement, all three passed our mark on hydrogen and missed it on single donors, and r²SCAN passed it on 3d metals and missed it on single acceptors. A level in the gap is never negative, so the tally of signs says nothing here."], "members": [{"member": "Nb2O5 (C2/c)", "note": "It is (0/−2) in each method.", "r²SCAN": 3.21, "HSE06": 2.96, "DD-RSH-CAM": 3.45}, {"member": "LiNbO3 (R3c)", "note": "It is (0/−2) in each method.", "r²SCAN": 3.67, "HSE06": 3.6, "DD-RSH-CAM": 4.33}], "agreement": {"margin": 0.05, "all methods": {"on_each_member's_sign": {"agree": 2, "disagree": 0}, "on_each_pair's_order": {"agree": 1, "disagree": 0}}, "HSE06 against r²SCAN": {"on_each_member's_sign": {"agree": 2, "disagree": 0}, "on_each_pair's_order": {"agree": 1, "disagree": 0}, "mean_difference": -0.16, "mean_absolute_difference_as_percent_of_the_mean_size": 4.7, "mean_absolute_difference_in_changes_between_members_as_percent_of_their_mean_size": 39.1}, "DD-RSH-CAM against r²SCAN": {"on_each_member's_sign": {"agree": 2, "disagree": 0}, "on_each_pair's_order": {"agree": 1, "disagree": 0}, "mean_difference": 0.45, "mean_absolute_difference_as_percent_of_the_mean_size": 13.1, "mean_absolute_difference_in_changes_between_members_as_percent_of_their_mean_size": 91.3}}}, {"quantity": "formation energy from the elements at 0 K, with the Fermi level in mid-gap, in eV", "methods_and_checks": ["The guest comes from its element at 0 K, and any atom that it replaces returns to its own, so no compound limits their chemical potentials. The Fermi level is in the middle of HSE06's gap, and each method has its own lowest charge there. The elements have r²SCAN's structures and magnetic orders in each method, but for weak moments and moves worth under 0.05 eV, and any change that r²SCAN found in a larger supercell is added in each. Unless it's noted otherwise, the r²SCAN and rev-vdW-DF2 values are VASP's, shifted by our DFT code's difference from it on single points in r²SCAN. The HSE06 value comes from the same code and supercells as its levels, with no dispersion forces. The rev-vdW-DF2 value comes from single points in VASP on r²SCAN's structures and spins, at each charge within 0.5 eV of the lowest in r²SCAN. HSE06's and rev-vdW-DF2's formation energies haven't been checked against measurements."], "members": [{"member": "Nb2O5 (C2/c)", "note": "HSE06's value rests on elemental Nb, and a hybrid is poorly suited to a metal with partly filled d bands. The shift of VASP's values is 0.84 eV upwards.", "r²SCAN": 6.62, "HSE06": 6.57, "rev-vdW-DF2": 6.34}, {"member": "LiNbO3 (R3c)", "note": "HSE06's value rests on elemental Nb, and a hybrid is poorly suited to a metal with partly filled d bands. The shift of VASP's values is 0.74 eV upwards.", "r²SCAN": 6.34, "HSE06": 6.25, "rev-vdW-DF2": 6.06}], "agreement": {"margin": 0.1, "all methods": {"on_each_member's_sign": {"agree": 2, "disagree": 0}, "on_each_pair's_order": {"agree": 1, "disagree": 0}}, "HSE06 against r²SCAN": {"on_each_member's_sign": {"agree": 2, "disagree": 0}, "on_each_pair's_order": {"agree": 1, "disagree": 0}, "mean_difference": -0.07, "mean_absolute_difference_as_percent_of_the_mean_size": 1.1, "mean_absolute_difference_in_changes_between_members_as_percent_of_their_mean_size": 14.3}, "rev-vdW-DF2 against r²SCAN": {"on_each_member's_sign": {"agree": 2, "disagree": 0}, "on_each_pair's_order": {"agree": 1, "disagree": 0}, "mean_difference": -0.28, "mean_absolute_difference_as_percent_of_the_mean_size": 4.3, "mean_absolute_difference_in_changes_between_members_as_percent_of_their_mean_size": 0.0}}}]}